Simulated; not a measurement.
{"formula": "Mg3Pd", "space_group": "Pmmn", "property": "plasma frequency and Fermi velocity", "method": {"name": "r²SCAN", "program": "The DFT code and BoltzTraP2 26.3.1", "known_error": "In our tests on 28 metals, its plasma frequencies missed the measured ones by 13% in the median and were mostly too high, most of all in the magnets Fe and FeSn, at 1.7 and 2.6 times the measured."}, "notes": ["BoltzTraP2 interpolated the bands from 1600 irreducible k-points. The sums over the Fermi surface are at 300 K, without spin–orbit coupling. The plasma frequency is Drude's, unscreened. All electrons are taken to have one mean free path λ, which isn't calculated. Correlations that make electrons heavier are left out."], "caution": "The crystal's structure or ground state is in some doubt; see the notes after the results.", "structure": {"origin_choice": 2, "cell": {"a": 4.745, "b": 5.851, "c": 5.239}, "sites": [["Mg", "2a", 0.25, 0.25, 0.1299], ["Mg", "4e", 0.25, 0.5013, 0.6638], ["Pd", "2b", 0.25, 0.75, 0.1761]], "relaxed_in": "r²SCAN", "starting_structure": "a calculated one from the Open Quantum Materials Database"}, "values": {"plasma_frequency_eV": 6.44, "rms_fermi_velocity_1e5_m_per_s": 8.82, "resistivity_times_mean_free_path_1e-16_ohm_m2": 11.2, "lowest_plasma_frequency_eV": 5.68, "highest_plasma_frequency_eV": 7.52, "resistivity_times_mean_free_path_along_best_axis_1e-16_ohm_m2": 8.8, "resistivity_times_mean_free_path_along_worst_axis_1e-16_ohm_m2": 13.7}, "ground_state": {"method": "r²SCAN", "program": "dft", "energy_above_hull_meV_per_atom": 46, "magnetic_order": "none"}, "notes_on_the_results": {"notes": ["The plasma frequency is 7.52 eV along a, 5.96 along c and 5.68 along b, with a root mean square of 6.44. On their own k-mesh, these sums have 0.37 states per eV and atom at the Fermi level.", "The resistivity times λ is 8.80 × 10⁻¹⁶ Ω m² along a, 12.2 along c and 13.7 along b, with a harmonic mean of 11.2.", "The remaining notes are on the crystal's structure and ground state.", "Another structure of this formula, a measured one (COD 8102899) in space group P6_3cm, lies 43 meV per atom below the crystal."]}, "run_times": {"this_property": ["r²SCAN single point with band energies (8 atoms, 300 k-points, bands at 100 k-points): 20 s on 4 vCPUs (Intel Xeon).", "r²SCAN single point with band energies, 6 runs (8 atoms, 300 k-points): from 6 s (bands at 624 k-points) to 23 s (bands at 1,600 k-points) on 16 vCPUs, summing to 71 s.", "BoltzTraP2, band interpolation and Boltzmann transport, 4 runs (8 atoms, 4 bands): from 10 s (100 irreducible k-points) to 19 s (1,600 irreducible k-points) on 4 vCPUs (Intel Xeon), summing to 51 s.", "Together these used 24 vCPU-minutes."]}}